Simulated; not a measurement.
{"formula": "K2HgUCl6", "space_group": "R3", "property": "refractive index and optical absorption", "method": {"name": "r²SCAN+U by independent particles, moved to HSE06's gap, without excitons, local fields, phonons or spin–orbit coupling", "program": "dft", "known_error": "We have no test on magnets, and in our tests on 54 other crystals with direct gaps over 1.2 eV, it missed the refractive index measured below the gap by 3% on average."}, "notes": ["Spin–orbit coupling, which is left out, splits a partly filled f shell, and may change the gap and this spectrum markedly.", "The onsets share the error of HSE06's gap. We have no test on such magnets, and in our tests on four magnetic dioxides of actinides HSE06 missed the measured gap by 0.3 eV on average.", "Coordinates of k are in the reciprocal axes of the conventional cell.", "The remaining notes are on the crystal's structure and ground state.", "The ground state's moments on uranium are the spins alone, without the orbital moments that spin–orbit coupling brings. The real moments on uranium, and their order, may be quite different, or they may vanish.", "An order of f orbitals can distort a crystal far more here than it really does.", "In our tests on UO₂, CeO₂ and CeF₃, the gap in r²SCAN+U was about 1 to 3 eV too narrow (against the measured gaps in Chen and Kaltsoyannis, J. Phys. Chem. C 126, 11426, 2022; Lukens et al., Chemical Science, 2023; and Itoh et al., Journal of Luminescence, 2009).", "r²SCAN+U can choose the wrong magnetic order, or give one to a crystal that really has none."], "caution": "Some of these results are doubtful; see the notes after them.", "values": {"refractive_index_at_long_wavelengths": 1.63, "electronic_permittivity": 2.66, "refractive_index_at_589_nm": 1.66, "refractive_index_at_589_nm_by_polarisation": {"across c": 1.66, "along c": 1.67}, "birefringence_at_long_wavelengths": 0.01, "birefringence_at_589_nm": 0.014, "abbe_number": 28, "onset_of_direct_absorption_at_1_per_μm_eV": 3.34, "onset_above_band_gap_eV": 0.41, "onset_of_direct_absorption_at_10_per_μm_eV": 4.6, "direct_absorption_at_589_nm_per_μm": 0, "efficiency_of_an_ideal_solar_cell_0.5_μm_thick_by_direct_absorption_percent": 1.4}, "structure": {"cell": {"a": 7.692, "c": 22.03}, "sites": [["K", "3a", 0, 0, 0], ["K", "3a", 0, 0, 0.4712], ["Hg", "3a", 0, 0, 0.1692], ["U", "3a", 0, 0, 0.6573], ["Cl", "9b", 0.0375, 0.611, 0.2513], ["Cl", "9b", 0.0643, 0.3661, 0.3906]], "relaxed_in": "r²SCAN+U (U = 1 eV on uranium)", "starting_structure": "a calculated one from the Alexandria database"}, "ground_state": {"method": "r²SCAN+U", "program": "dft", "energy_above_hull_meV_per_atom": 55, "magnetic_order": "ferromagnetic", "kind_of_order_is_decided_in_this_method": false}, "notes_on_the_results": {"notes": ["Every transition is moved up by 1.31 eV, which makes the least direct gap 2.98 eV, as in HSE06. The band gap in HSE06 is 2.94 eV, and without phonons nothing is absorbed between the two.", "The transition across r²SCAN+U's least direct gap, at the zone-boundary point k = (0.5, 0, 0.5), is forbidden or nearly so: its Kane energy 2|p|²/m is under 0.01 eV. No transition at that point up to 3.0 eV higher has a mean Kane energy of 1 eV.", "Direct absorption that is under 1 per μm, but can still matter in a thick piece, begins at the least direct gap of 2.98 eV.", "Some polarisation reaches 1 per μm at 3.33 eV, but from 3.62 to 3.81 eV none does, and only at 3.84 eV do they all. By axis, it is first reached at 3.35 eV across c and 3.33 eV along c. In between, the strongest absorption falls back to 0.00 per μm, at 3.74 eV.", "Up to 10 eV, the mean ε₂, smoothed by 0.1 eV, has 7 peaks, of which the lowest in energy and the most prominent are 0.20 at 3.9 eV, 2.0 at 5.9 eV, 3.3 at 7.0 eV and 3.3 at 8.1 eV.", "Sunlight (AM1.5G) offers 2.2 mA/cm² above the band gap of 2.94 eV, of which a film 500 nm thick on a mirror, with no reflection at its front, absorbs 0.6. With only the radiative loss of a perfect absorber with that gap, a film's efficiency would be 1.4%.", "In a magnet one shift for all transitions is crude, and those within an ion's own shell, which colour many such crystals, are missing. Its magnetic order, with its orbitals, has less symmetry than the given structure, and so adds to any difference between polarisations. Domains, or warmth, would average that part out. With uranium, spin–orbit coupling could lower the edge by anything from almost nothing to about 1.2 eV, and no value from this spectrum is corrected for that. If p, d or f levels of Hg and uranium form a band edge, spin–orbit coupling mixes them, which can brighten a weak or forbidden transition, though not one that parity forbids, and can shrink the spread between polarisations. r²SCAN+U misplaces the f levels of uranium, so the transitions from or to them are unreliable.", "The order of its spins splits polarisations that the given structure makes alike, so the spread of the onsets is unsure, and the birefringence may owe something to that order.", "A weaker band lies below the main absorption, and the onset at 1 per μm may be either's.", "The remaining notes are on the crystal's structure and ground state.", "The magnetic order is undecided, since the lowest states are too close to rank with confidence. The spins lie 7.6 Å or more apart and hardly couple, so they would be paramagnetic at all but the lowest temperatures.", "An order of the f orbitals strains the crystal by up to 1.4% and shifts atoms by up to 0.07 Å, which is averaged out in the structure that is given."]}, "run_times": {"this_property": ["HSE06 single point with band energies, 2 runs (10 atoms, 3×3×3 k-mesh, bands at 8 k-points, spin-polarised): 9.8 to 10 min each on 16 vCPUs (Intel Xeon).", "PBEsol+U single point, 3 runs (10 atoms, 8 k-points, spin-polarised): 24 s to 2.0 min each on 4 vCPUs (Intel Xeon), summing to 3.5 min.", "PBEsol+U search for the lowest filling of the orbitals (10 atoms, 8 k-points, spin-polarised, light settings): 2.8 min on 4 vCPUs (Intel Xeon).", "r²SCAN+U single point with independent-particle optics, 2 runs (10 atoms, 144 k-points, spin-polarised): 2.5 min (1 k-point for the optics, 34 empty bands) and 33 min (76 empty bands, k·p interpolation between the k-points) on 16 vCPUs (Intel Xeon).", "Together these used 15 vCPU-hours."]}}